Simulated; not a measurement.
{"formula": "Co", "space_group": "P6_3/mmc", "property": "sound speeds, the Debye temperature, and rough estimates of the thermal conductivity", "method": {"name": "Christoffel's equation for sound, starting from the crystal as relaxed in PBE", "program": "dft", "run_in": "PBE", "by_quantity": ["Debye temperature, longitudinal speed of sound, transverse speed of sound: PBE, from the elastic constants"], "in_general": "The elastic constants, from strained cells in the ground state's own method, give the speeds and the Debye temperature. Cahill's model gives the conductivity of a glass, and Slack's formula a rough one for the crystal, with no scattering calculated and the anharmonicity guessed from Poisson's ratio. In our test on 51 measured crystals, with r²SCAN's elastic constants, Slack's was typically off by a factor of 2.6, either way. The ground state's own program gives the stresses. Our own scripts fit the elastic constants to them, and apply the published formulas."}, "structure": {"cell": {"a": 2.494, "c": 4.032}, "sites": [["Co", "2c", "1/3", "2/3", 0.25]], "relaxed_in": "PBE", "starting_structure": "a measured one from the Crystallography Open Database"}, "values": {"longitudinal_sound_speed_of_a_polycrystal_in_km/s": 6.27, "shear_sound_speed_of_a_polycrystal_in_km/s": 3.41, "Debye_mean_of_the_sound_speeds_in_km/s": 3.79, "highest_sound_speed_in_any_direction_in_km/s": 6.75, "lowest_sound_speed_in_any_direction_in_km/s": 3.26, "acoustic_impedance_of_a_polycrystal_in_MRayl": 56.5, "Debye_temperature_from_the_elastic_constants_in_K": 509, "least_lattice_thermal_conductivity_at_300_K_by_Cahill's_model_in_W/(m_K)": 1.23, "lattice_thermal_conductivity_at_300_K_by_Slack's_formula_in_W/(m_K)": null}, "notes_on_the_results": {"notes": ["Sound, from the elastic constants by the DFT code's PBE: in a polycrystal 6.27 km/s lengthwise and 3.41 in shear, from a bulk modulus of 215 GPa, a shear modulus of 105 GPa and a density of 9.01 g/cm³. Its acoustic impedance is 56.5 MRayl.", "The three waves' speeds in km/s are 6.34, 3.26 and 3.26 along a; 6.75, 3.26 and 3.26 along c. Over all directions they range from 3.26 to 6.75.", "Debye temperature: 509 K, from a mean speed of 3.79 km/s, which is over the single crystal's directions and weights the slowest waves most.", "Cahill's model gives 1.23 W/(m K) at 300 K for the conductivity that its lattice would have as a glass, which is roughly the least that it could have.", "In PBE it is a metal, whose electrons carry and scatter heat, so Slack's estimate is left out."]}, "run_times": {"this_calculation": ["PBE relaxation in a fixed cell for the elastic constants, 5 runs (2 atoms, 21,780 k-points, spin-polarised): from 6 s (1 step) to 2.2 min (4 steps) on 16 vCPUs, summing to 4.4 min."]}}